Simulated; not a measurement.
{"formula": "Rb3CeAc2S6", "space_group": "C2/m", "property": "relaxed structure and formation energy", "method": {"name": "r²SCAN+rVV10", "program": "dft", "known_error": "On compounds with a large volume per atom in our tests, it missed measured formation enthalpies by 0.06 eV per atom and volumes by 1.7% on average."}, "notes": ["A learned potential took the relaxation's first steps, and DFT finished it. No distortion of lower symmetry was looked for, except any that an order of spins or orbitals brings, so the crystal may be unstable against one.", "The values with spin–orbit coupling rest on a further run, with no atom moved and the spins started along c. All the others leave it out.", "The hull is built from a list of measured and predicted phases of these elements, in the same method. Most of those were relaxed by a learned potential and then loosely by DFT, which in a few left the potential's cell as it was.", "A label such as Rb1 counts that element's sites, in the structure's order.", "The formation energy is relative to bcc Rb, fcc Ce, fcc Ac and orthorhombic S₈.", "Our list of phases has no other structure of this formula, so none was compared.", "r²SCAN leaves the 4f electron of trivalent Ce at the Fermi level, which can make an insulator a metal. A partly filled 4f shell has several states in r²SCAN, and a calculation can end in one that is up to 0.1 eV per atom above the lowest.", "Actinium has no stable isotope, so this crystal is radioactive.", "r²SCAN+rVV10 can choose the wrong magnetic order, or give one to a crystal that really has none.", "The moment on Ce is the spin alone, without the orbital moment, which opposes the spin and is usually larger."], "caution": "Some of these results are doubtful; see the notes after them.", "structure": {"cell": {"a": 7.573, "b": 13.116, "c": 8.024, "beta": 108.35}, "sites": [["Rb", "2a", 0, 0, 0], ["Rb", "4g", 0, 0.3329, 0], ["Ce", "2d", 0, 0.5, 0.5], ["Ac", "4h", 0, 0.1666, 0.5], ["S", "4i", 0.2449, 0, 0.7041], ["S", "8j", 0.2298, 0.3383, 0.7043]], "relaxed_in": "r²SCAN+rVV10", "before_relaxation": {"source": "a calculated one from the Alexandria database", "space_group": "C2/m", "cell": {"a": 7.617, "b": 13.193, "c": 8.123, "beta": 108.23}, "sites": [["Rb", "2a", 0, 0, 0], ["Rb", "4g", 0, 0.3335, 0], ["Ce", "2d", 0, 0.5, 0.5], ["Ac", "4h", 0, 0.1667, 0.5], ["S", "4i", 0.2439, 0, 0.7002], ["S", "8j", 0.2284, 0.3385, 0.7006]]}}, "values": {"formation_energy_eV_per_atom": -2.162, "energy_above_hull_meV_per_atom": 4, "cohesive_energy_eV_per_atom": 4.91, "band_gap_eV": 1.05, "gap_is_direct": true, "least_direct_gap_eV": 1.05, "density_g_per_cm3": 4.58, "volume_Å3_per_atom": 31.52, "magnetic_order": "ferromagnetic", "kind_of_order_is_decided_in_this_method": false, "net_moment_μB_per_formula_unit": 1.0, "formation_energy_with_spin_orbit_eV_per_atom": -2.16, "band_gap_with_spin_orbit_eV": 1.01, "dimensions_of_bonding": 3, "is_polar": false, "nearest_neighbours_Å": {"Ce–S": 2.9, "Ac–S": 3.0, "Rb–S": 3.35}, "neighbours": {"Rb1": "6 S (4 at 3.35 and 2 at 3.44 Å) [RbS₆ octahedron, angles 78 to 102°]", "Rb2": "6 S (4 at 3.36 and 2 at 3.44 Å) [RbS₆ octahedron, angles 78 to 100°]", "Ce": "6 S at 2.90 Å [CeS₆ octahedron, angles 86 to 94°]", "Ac": "6 S at 3.00 Å [AcS₆ octahedron, angles 83 to 96°]", "S1": "1 Ce at 2.90 Å, 2 Ac at 3.00 Å and 3 Rb (2 at 3.36 and 1 at 3.44 Å)", "S2": "1 Ce at 2.90 Å, 2 Ac at 3.00 Å and 3 Rb (1 at 3.35, 1 at 3.36 and 1 at 3.44 Å)"}, "lowest_mixture_of_other_formulas": [{"formula": "RbAcS2", "space_group": "R-3m", "share_of_atoms": 0.667, "formation_energy_eV_per_atom": -2.184, "structure_is_by_analogy": true}, {"formula": "RbCeS2", "space_group": "R-3m", "share_of_atoms": 0.333, "formation_energy_eV_per_atom": -2.128, "structure_is_from": "the Materials Project"}], "energy_above_that_mixture_meV_per_atom": 4}, "notes_on_the_results": {"notes": ["Through its 6 S, Ce shares edges with 6 Ac. Through its 6 S, Ac shares edges with 3 Ce and 3 Ac. That count leaves out Rb.", "The magnetic order is undecided, since the lowest states are too close to rank with confidence. The spins lie 7.6 Å or more apart and hardly couple, so they would be paramagnetic at all but the lowest temperatures.", "The band gap is direct, at the zone-boundary point k = (0, 1, 0). Both edges of the gap belong to the majority spin. The valence bands are as high at Γ, to within 0.01 eV. Here k is in the reciprocal axes of the conventional cell.", "Beside the open 4f shell of trivalent Ce, the gap in r²SCAN+rVV10 usually opens at the 4f levels, and one of this size was typically a third of HSE06's in our tests."]}, "run_times": {"relaxation_and_ground_state": ["The learned potential PET-MAD, first guess at the structure, which DFT may not use (12 atoms): 13 s on 4 vCPUs (AMD EPYC).", "r²SCAN+rVV10 single point, 7 runs (12 atoms): from 26 s (3×3×3 k-mesh, light settings) to 1.9 min (3×3×3 k-mesh, spin-polarised) on 4 vCPUs, summing to 5.9 min.", "r²SCAN+rVV10 single point, 7 runs (spin-polarised): from 21 s (24 atoms, 12 k-points, light settings) to 51 s (24 atoms, 54 k-points) on 16 vCPUs, summing to 3.6 min.", "r²SCAN+rVV10 relaxation (12 atoms, 60 k-points, spin-polarised, 6 steps): 2.2 min on 16 vCPUs (Intel Xeon).", "r²SCAN+rVV10 single point with band energies, 3 runs (12 atoms, spin-polarised): from 22 s (3×3×3 k-mesh, bands at 14 k-points) to 49 s (108 k-points, bands at 77 k-points) on 16 vCPUs (AMD EPYC), summing to 1.7 min.", "r²SCAN+rVV10+SOC single point with band energies (12 atoms, 3×3×3 k-mesh, bands at 14 k-points): 91 s on 16 vCPUs (AMD EPYC).", "Together these used 2.8 vCPU-hours."]}}